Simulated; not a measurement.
{"material": "amorphous SiO₂/largely crystalline HfO₂ with an oxide layer of 50% Ba and 50% Ga", "family": "dipole layers between amorphous silica and largely crystalline hafnia", "design": {"dopant": "Ga", "codopant": "Ba", "share": 50}, "added_cations_1e14_per_cm2": {"Ba": 3.63, "Ga": 3.63}, "method": "Learned potentials made this structure. NEP89 quenched the two films, and PET-MAD relaxed them, and then, with every mass set to 25 u, melted the middle of the stack at 5000 K, held it at 3200 K for 4.5 ps, cooled it to 1400 K in 9 ps and then to 100 K, and relaxed it. r²SCAN at 500 eV (PAW, Γ point, dipole correction) then relaxed it for up to 12 steps, towards 0.12 eV/Å. Atoms tagged 0 stayed where the potentials put them, and those tagged 2 moved as one body. The undoped stacks' and crystalline oxides' values were calculated beforehand in the DFT code, with the same PAW files. A threshold shift is the vacuum step of a blank, which is the same stack with a layer of HfO₂, less this stack's.", "check_against_measurements": "This method missed its check: for six elements, differences between mean shifts were 0.32 V off, where 0.25 was allowed and predicting no change gives 0.44. That supports a large change's direction, and not its size. The other quantities are unchecked. No measured shift was compared for Ba. No measured shift was compared for Ga.", "limits": "There is no silicon channel, gate metal or fixed charge, and the layer was put at the interface by hand. The potentials have no explicit long-range electrostatics. PET-MAD's energies favour large dipoles more than r²SCAN's do, so it probably exaggerates differences between layers. The slab's free faces can set its gap. The melt's height is fixed by an assumed volume for each oxide, which the added thickness mostly repeats.", "note": "This is one small glass. Its step scatters from glass to glass by 0.6 to 1.2 V, depending on the layer, so only the mean of many is a prediction. A state's shares are as the DFT code divides it among the atoms, and another division would give other shares.", "zero_of_the_shifts": "The blank only adds HfO₂ to HfO₂, which should shift nothing, yet its vacuum step lies 0.26 ± 0.05 V from that of the stack with no layer, for an unknown cause. So the zero of these shifts is unsure by about that much, and those from the blank were mostly more negative than the measured ones.", "threshold_shift_of_all_cells_V": {"mean": -0.695, "standard_error": 0.082, "cells": 128, "mean_from_the_stack_with_no_layer": -0.43}, "r2SCAN": {"vacuum_step_hafnia_less_silica_eV": -1.13, "slab_gap_eV": 4.195, "highest_filled_state_shares": {"O": 0.94, "Si": 0.02, "Hf": 0.0, "Ga": 0.02, "Ba": 0.01}, "lowest_empty_state_shares": {"O": 0.4, "Si": 0.0, "Hf": 0.6, "Ga": 0.0, "Ba": 0.0}, "threshold_shift_V": 0.162, "largest_force_left_eV_per_angstrom": 0.035, "dopants": {"Ba": {"effective_coordination_number": 5.71, "oxygen_bond_angstrom": 2.744, "share_of_its_oxygens_on_Si": 0.57, "share_of_its_oxygens_on_Hf": 0.38}, "Ga": {"effective_coordination_number": 3.87, "oxygen_bond_angstrom": 1.857, "share_of_its_oxygens_on_Si": 0.57, "share_of_its_oxygens_on_Hf": 0.29}}, "Si_O_Si_bridges": 42, "oxygens_on_one_Si": 12, "O_O_bonds": 0}, "structure_from_the_learned_potentials": {"cell_angstrom": [10.5, 10.5, 29.0], "elements": "O O O Si O O Si O O Si Si Si O O Si Si O Si O Si O Si Si Si O O Si O Si O O O Si Si O O Si O O Si O O Si O O O O O O O O O O Si O Si Si O O Si O O O O O O O O Si O O O O Hf Hf O O O O O O O O Hf Hf O O Hf O O O Hf O O O O Hf Hf O O O O Hf O Hf O O O Hf O Hf Hf O O O O O Hf Hf Hf O O O Hf Hf O O Hf O Hf O O O Hf O Hf O O O O Hf O Hf O O O O O Ga Ba Ga O Ga O Ba O Ga Ba Ba O O O", "tags": "011011110011110001000010000011011101011110111101000011001110011110001010212112212221211212111111112222111222212212111221122122111222221121122211111111111111111111", "positions_angstrom": [[9.99, 1.163, 5.376], [8.95, 2.632, 14.198], [4.888, 8.038, 13.986], [6.334, 0.602, 7.166], [10.17, 8.276, 9.35], [8.548, 4.79, 12.64], [9.493, 6.167, 16.311], [1.312, 7.646, 11.324], [8.33, 4.993, 7.868], [7.31, 4.896, 9.132], [0.169, 1.509, 9.156], [4.796, 8.556, 10.072], [6.955, 1.192, 10.976], [0.66, 2.577, 10.338], [10.016, 8.405, 7.756], [2.273, 7.023, 6.986], [2.165, 5.665, 6.088], [8.02, 6.11, 11.87], [5.89, 4.426, 8.452], [10.462, 2.546, 6.165], [2.137, 4.033, 8.157], [7.879, 7.685, 5.942], [5.336, 4.08, 13.548], [8.198, 4.75, 6.252], [9.816, 9.944, 7.256], [5.176, 10.099, 6.614], [4.969, 8.501, 6.836], [7.59, 0.715, 6.147], [8.318, 4.084, 14.132], [7.344, 5.778, 10.401], [8.616, 7.689, 7.38], [5.412, 3.39, 12.079], [2.159, 2.946, 10.919], [0.065, 7.164, 10.471], [2.608, 6.528, 8.511], [7.703, 3.074, 9.399], [9.007, 10.452, 5.93], [2.563, 4.474, 10.546], [3.149, 1.713, 10.395], [7.62, 1.434, 9.539], [4.84, 0.468, 12.565], [3.49, 7.952, 6.391], [5.186, 7.009, 12.771], [9.298, 6.999, 11.476], [9.216, 0.972, 9.66], [7.408, 10.217, 13.001], [8.546, 9.016, 5.179], [5.071, 0.747, 18.049], [6.987, 0.029, 8.531], [0.841, 7.789, 7.035], [8.214, 6.169, 5.409], [1.482, 3.083, 5.804], [4.576, 7.371, 11.244], [6.286, 0.007, 11.918], [6.249, 7.796, 6.098], [5.566, 3.624, 7.053], [1.936, 5.238, 9.251], [6.828, 6.852, 12.646], [1.291, 0.337, 9.23], [2.477, 4.132, 6.572], [10.492, 2.224, 7.748], [6.717, 4.137, 14.372], [6.015, 9.338, 10.791], [3.498, 9.536, 9.971], [4.631, 5.556, 13.331], [5.664, 2.043, 7.366], [4.088, 3.887, 6.425], [4.992, 8.235, 8.424], [2.466, 0.176, 10.376], [6.736, 4.058, 6.005], [0.45, 5.752, 9.7], [9.41, 3.754, 5.822], [3.554, 0.482, 21.807], [8.86, 0.288, 19.68], [2.141, 5.739, 22.292], [9.823, 8.904, 19.115], [2.34, 9.348, 20.162], [8.762, 2.24, 23.772], [8.764, 9.236, 23.773], [2.463, 5.692, 20.19], [1.026, 0.489, 22.007], [6.277, 3.99, 22.007], [0.704, 9.24, 23.819], [6.412, 5.534, 17.99], [10.058, 0.488, 23.399], [2.473, 2.291, 20.064], [10.067, 5.919, 19.888], [2.142, 9.239, 22.293], [9.002, 5.084, 15.221], [8.763, 5.74, 23.774], [0.058, 0.839, 18.808], [8.878, 4.146, 19.678], [7.927, 2.201, 20.131], [7.605, 0.477, 18.122], [7.498, 5.623, 20.152], [4.842, 9.274, 19.856], [3.64, 7.6, 19.501], [6.364, 2.226, 18.637], [8.806, 7.483, 21.815], [3.512, 9.236, 23.765], [8.806, 0.484, 21.816], [0.704, 2.24, 23.82], [1.138, 9.45, 18.426], [6.229, 9.28, 16.184], [1.097, 5.573, 18.62], [6.278, 0.491, 22.007], [3.553, 3.986, 21.809], [1.025, 3.989, 22.004], [4.806, 7.489, 23.394], [8.654, 6.106, 17.712], [7.394, 9.24, 22.3], [2.14, 2.24, 22.292], [6.869, 7.548, 18.488], [5.952, 2.239, 23.82], [4.826, 5.927, 19.34], [7.64, 3.778, 18.124], [7.586, 9.25, 20.197], [4.805, 0.488, 23.393], [10.058, 3.988, 23.398], [1.432, 2.278, 18.117], [2.501, 4.129, 18.131], [1.027, 7.488, 22.006], [6.279, 7.49, 22.009], [3.854, 4.064, 19.658], [4.806, 3.988, 23.393], [5.952, 5.738, 23.821], [4.302, 3.038, 14.32], [6.087, 9.37, 18.206], [5.058, 2.266, 20.147], [7.392, 2.24, 22.299], [3.511, 2.237, 23.763], [3.513, 5.74, 23.764], [0.706, 5.738, 23.819], [10.058, 7.488, 23.398], [0.022, 3.667, 18.689], [8.551, 7.386, 19.618], [3.555, 7.484, 21.808], [5.179, 3.776, 18.091], [1.001, 9.575, 16.481], [8.803, 3.987, 21.816], [7.393, 5.74, 22.301], [5.952, 9.241, 23.82], [3.799, 0.568, 19.737], [5.763, 6.106, 16.272], [2.322, 2.771, 12.517], [1.858, 7.488, 18.432], [4.336, 8.26, 17.561], [9.469, 7.665, 15.693], [1.368, 8.833, 12.687], [2.052, 4.322, 14.863], [0.518, 8.471, 15.121], [2.021, 8.0, 14.204], [4.154, 2.133, 12.559], [0.55, 5.783, 16.654], [9.655, 1.126, 12.35], [10.425, 9.559, 13.693], [5.246, 7.762, 15.796], [3.333, 0.234, 15.621], [8.323, 10.335, 15.293], [2.537, 0.479, 18.152], [1.689, 2.23, 16.215], [1.807, 10.429, 11.827]]}, "structure_after_r2SCAN": {"cell_angstrom": [10.5, 10.5, 29.0], "elements": "O O O Si O O Si O O Si Si Si O O Si Si O Si O Si O Si Si Si O O Si O Si O O O Si Si O O Si O O Si O O Si O O O O O O O O O O Si O Si Si O O Si O O O O O O O O Si O O O O Hf Hf O O O O O O O O Hf Hf O O Hf O O O Hf O O O O Hf Hf O O O O Hf O Hf O O O Hf O Hf Hf O O O O O Hf Hf Hf O O O Hf Hf O O Hf O Hf O O O Hf O Hf O O O O Hf O Hf O O O O O Ga Ba Ga O Ga O Ba O Ga Ba Ba O O O", "tags": "011011110011110001000010000011011101011110111101000011001110011110001010212112212221211212111111112222111222212212111221122122111222221121122211111111111111111111", "positions_angstrom": [[9.99, 1.163, 5.376], [8.744, 2.725, 14.195], [4.73, 8.267, 13.722], [6.334, 0.602, 7.166], [10.157, 8.292, 9.346], [8.432, 4.846, 12.576], [9.293, 6.472, 16.087], [1.346, 7.607, 11.247], [8.33, 4.993, 7.868], [7.31, 4.896, 9.132], [0.142, 1.526, 9.164], [4.781, 8.619, 10.026], [6.878, 1.268, 10.937], [0.623, 2.621, 10.324], [10.016, 8.405, 7.756], [2.273, 7.023, 6.986], [2.165, 5.665, 6.088], [7.97, 6.196, 11.818], [5.89, 4.426, 8.452], [10.462, 2.546, 6.165], [2.137, 4.033, 8.157], [7.879, 7.685, 5.942], [5.269, 4.247, 13.494], [8.198, 4.75, 6.252], [9.816, 9.944, 7.256], [5.176, 10.099, 6.614], [4.969, 8.501, 6.836], [7.59, 0.715, 6.147], [8.2, 4.208, 14.091], [7.339, 5.859, 10.339], [8.616, 7.689, 7.38], [5.405, 3.562, 12.029], [2.121, 2.987, 10.898], [0.055, 7.161, 10.441], [2.608, 6.528, 8.511], [7.718, 3.108, 9.402], [9.007, 10.452, 5.93], [2.522, 4.519, 10.546], [3.13, 1.783, 10.346], [7.601, 1.465, 9.531], [4.831, 0.62, 12.553], [3.49, 7.952, 6.391], [5.126, 7.136, 12.646], [9.3, 7.03, 11.47], [9.192, 0.996, 9.669], [7.402, 10.327, 12.966], [8.546, 9.016, 5.179], [4.832, 1.218, 17.742], [6.987, 0.029, 8.531], [0.841, 7.789, 7.035], [8.214, 6.169, 5.409], [1.482, 3.083, 5.804], [4.529, 7.391, 11.111], [6.253, 0.091, 11.912], [6.249, 7.796, 6.098], [5.566, 3.624, 7.053], [1.907, 5.252, 9.233], [6.768, 6.955, 12.569], [1.26, 0.361, 9.254], [2.477, 4.132, 6.572], [10.492, 2.224, 7.748], [6.608, 4.348, 14.373], [5.957, 9.397, 10.821], [3.52, 9.631, 9.847], [4.546, 5.711, 13.258], [5.664, 2.043, 7.366], [4.088, 3.887, 6.425], [4.992, 8.235, 8.424], [2.486, 0.227, 10.348], [6.736, 4.058, 6.005], [0.404, 5.753, 9.644], [9.41, 3.754, 5.822], [3.352, 0.987, 21.501], [8.638, 0.79, 19.372], [1.939, 6.244, 21.986], [9.581, 9.402, 18.748], [2.12, 9.862, 19.855], [8.56, 2.745, 23.466], [8.562, 9.741, 23.467], [2.272, 6.183, 19.901], [0.824, 0.994, 21.701], [6.075, 4.495, 21.701], [0.502, 9.745, 23.513], [6.199, 6.009, 17.724], [9.856, 0.993, 23.093], [2.254, 2.786, 19.755], [9.862, 6.428, 19.633], [1.94, 9.744, 21.986], [8.912, 5.254, 15.111], [8.561, 6.245, 23.468], [-0.185, 1.321, 18.458], [8.647, 4.655, 19.36], [7.702, 2.692, 19.818], [7.376, 0.95, 17.824], [7.276, 6.131, 19.851], [4.625, 9.762, 19.559], [3.426, 8.084, 19.213], [6.132, 2.705, 18.318], [8.604, 7.988, 21.508], [3.31, 9.741, 23.459], [8.604, 0.989, 21.51], [0.502, 2.745, 23.514], [0.921, 9.936, 18.118], [5.988, 9.761, 15.9], [0.888, 6.064, 18.38], [6.076, 0.996, 21.7], [3.351, 4.491, 21.503], [0.823, 4.494, 21.698], [4.604, 7.994, 23.088], [8.469, 6.468, 17.497], [7.192, 9.745, 21.994], [1.938, 2.745, 21.986], [6.715, 8.043, 18.142], [5.75, 2.744, 23.514], [4.622, 6.418, 19.056], [7.401, 4.243, 17.824], [7.378, 9.749, 19.894], [4.603, 0.993, 23.086], [9.856, 4.493, 23.092], [1.186, 2.785, 17.807], [2.287, 4.624, 17.838], [0.825, 7.993, 21.7], [6.077, 7.995, 21.703], [3.642, 4.549, 19.356], [4.604, 4.493, 23.087], [5.75, 6.243, 23.515], [4.239, 3.208, 14.247], [5.867, 9.85, 17.924], [4.843, 2.748, 19.836], [7.19, 2.745, 21.993], [3.309, 2.742, 23.456], [3.311, 6.245, 23.458], [0.503, 6.243, 23.512], [9.856, 7.993, 23.092], [-0.197, 4.174, 18.416], [8.356, 7.886, 19.331], [3.353, 7.989, 21.501], [4.943, 4.261, 17.788], [0.803, 9.897, 16.173], [8.601, 4.492, 21.51], [7.191, 6.244, 21.995], [5.75, 9.746, 23.514], [3.563, 1.058, 19.427], [5.576, 6.549, 15.995], [2.303, 2.809, 12.486], [1.644, 7.977, 18.175], [4.133, 8.701, 17.288], [9.194, 7.939, 15.414], [1.375, 8.814, 12.594], [2.127, 4.978, 14.701], [0.376, 8.588, 14.974], [1.777, 7.791, 14.113], [4.163, 2.281, 12.458], [0.385, 6.27, 16.416], [9.646, 1.257, 12.355], [10.446, 9.643, 13.483], [5.055, 8.213, 15.547], [3.172, 0.852, 15.382], [8.292, 10.595, 15.259], [2.292, 0.978, 17.837], [1.461, 2.761, 15.922], [1.929, 10.418, 11.819]]}, "run_times": ["melt and quench of 2 cells with the learned potential PET-MAD, 64 runs (162 atoms): 2,363 to 5,085 s each on 4 vCPUs (AMD EPYC, Intel Xeon).", "r²SCAN relaxation, 128 runs (162 atoms): 105 to 721 s each on 16 vCPUs (AMD EPYC, Intel Xeon).", "HSE06 single point, 4 runs (162 atoms): 420 to 1,134 s each on 16 vCPUs (AMD EPYC, Intel Xeon)."]}